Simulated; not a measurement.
{"formula": "Ba3Pb2BiO9", "space_group": "P-1", "property": "relaxed structure and formation energy", "method": {"name": "r²SCAN", "program": "dft", "known_error": "On oxides and halides in our tests, it missed measured formation enthalpies by 0.07 eV per atom and volumes by 1% on average. Its competing phases and elements may have used any of our builds. Put on one zero, their energies agreed within 0.13 meV per atom in nine of ten, but about one magnetic run in fifty ended in another state."}, "notes": ["A learned potential took the relaxation's first steps, and DFT finished it. No distortion of lower symmetry was looked for, except any that an order of spins or orbitals brings, so the crystal may be unstable against one.", "The values with spin–orbit coupling rest on a further run, with no atom moved. All the others leave it out. In our tests on four compounds of Pb, formation energies lay 0.12 eV per atom below measured enthalpies on average without the coupling, and 0.03 below with it.", "The hull is built from a list of measured and predicted phases of these elements, in the same method. Most of those were relaxed by a learned potential and then loosely by DFT, which in a few left the potential's cell as it was.", "Without spin–orbit coupling, which lowers free atoms of Tl, Pb, Bi and Po, the cohesive energy is too high.", "The states at the Fermi level are averaged over about 0.1 eV.", "A label such as Ba1 counts that element's sites, in the structure's order.", "The formation energy is relative to bcc Ba, fcc Pb, rhombohedral Bi and O₂ molecules.", "Our list of phases has no other structure of this formula, so none was compared.", "The relaxed crystal is itself among the listed phases, one from the Materials Project."], "caution": "Some of these results are doubtful; see the notes after them.", "values": {"formation_energy_eV_per_atom": -1.953, "energy_above_hull_meV_per_atom": 0, "cohesive_energy_eV_per_atom": 4.59, "band_gap_eV": 0.0, "states_at_fermi_level_per_eV_per_atom": 0.07, "unenhanced_sommerfeld_coefficient_mJ_per_K2_per_mol_of_atoms": 0.17, "density_g_per_cm3": 8.14, "volume_Å3_per_atom": 16.04, "magnetic_order": "none", "formation_energy_with_spin_orbit_eV_per_atom": -1.887, "band_gap_with_spin_orbit_eV": 0.0, "states_at_fermi_level_with_spin_orbit_per_eV_per_atom": 0.07, "dimensions_of_bonding": 3, "is_polar": false, "nearest_neighbours_Å": {"Bi–O": 2.14, "Pb–O": 2.16, "Ba–O": 2.71}, "neighbours": {"Ba1, Ba2 and Ba3": "12 O at 2.71 to 3.41 Å [BaO₁₂ cuboctahedron]", "Pb1, Pb2 and Pb3": "6 O at 2.16 to 2.21 Å [PbO₆ octahedron]", "Bi": "6 O (1 at 2.14, 4 at 2.15 and 1 at 2.16 Å) [BiO₆ octahedron]", "O1, O2, O5 and O7": "1 Bi at 2.14 to 2.16 Å, 1 Pb at 2.20 to 2.21 Å (Bi–O–Pb 161 to 170°) and 4 Ba at 2.74 to 3.41 Å", "O3 and O9": "1 Bi at 2.15 Å, 1 Pb at 2.20 Å (Bi–O–Pb 164°) and 4 Ba (2 at 2.82 to 2.87 and 2 at 3.27 to 3.32 Å)", "O4": "2 Pb at 2.17 and 2.18 Å (163° apart) and 4 Ba (2 at 2.79 to 2.80 and 2 at 3.27 to 3.28 Å)", "O6 and O8": "2 Pb at 2.16 to 2.18 Å (160 to 168° apart) and 4 Ba at 2.71 to 3.38 Å"}, "shortest_distances_of_other_pairs_Å": {"Ba–Pb": 3.7, "Ba–Bi": 3.72}, "lowest_mixture_of_other_formulas": [{"formula": "Ba4Pb3BiO12", "space_group": "C2/m", "share_of_atoms": 0.889, "formation_energy_eV_per_atom": -1.948, "structure_is_from": "the Materials Project"}, {"formula": "BaBiO3", "space_group": "C2/m", "share_of_atoms": 0.111, "formation_energy_eV_per_atom": -1.995, "structure_is_from": "the Materials Project"}], "energy_above_that_mixture_meV_per_atom": 0}, "structure": {"cell": {"a": 6.084, "b": 6.086, "c": 13.67, "alpha": 77.36, "beta": 77.33, "gamma": 89.84}, "sites": [["Ba", "2i", 0.0795, 0.5803, 0.8365], ["Ba", "2i", 0.2522, 0.7521, 0.4993], ["Ba", "2i", 0.4152, 0.9138, 0.1649], ["Pb", "1a", 0, 0, 0], ["Pb", "1e", 0.5, 0.5, 0], ["Pb", "2i", 0.3338, 0.3337, 0.3325], ["Bi", "2i", 0.1663, 0.1668, 0.6666], ["O", "2i", 0.0392, 0.5449, 0.3487], ["O", "2i", 0.0613, 0.1086, 0.8307], ["O", "2i", 0.1161, 0.0437, 0.3347], ["O", "2i", 0.211, 0.288, -0.0002], ["O", "2i", 0.2715, 0.2265, 0.5012], ["O", "2i", 0.2936, 0.7948, 0.9862], ["O", "2i", 0.3717, 0.8779, 0.6796], ["O", "2i", 0.3911, 0.4417, 0.1669], ["O", "2i", 0.4496, 0.3784, 0.6658]], "relaxed_in": "r²SCAN", "before_relaxation": {"source": "a calculated one from the Materials Project", "space_group": "P-1", "cell": {"a": 6.17, "b": 6.171, "c": 13.794, "alpha": 77.3, "beta": 77.29, "gamma": 89.87}, "sites": [["Ba", "2i", 0.0808, 0.5812, 0.8363], ["Ba", "2i", 0.2514, 0.7514, 0.4993], ["Ba", "2i", 0.4166, 0.9162, 0.1651], ["Pb", "1a", 0, 0, 0], ["Pb", "1e", 0.5, 0.5, 0], ["Pb", "2i", 0.3339, 0.3338, 0.3323], ["Bi", "2i", 0.1665, 0.1667, 0.6668], ["O", "2i", 0.0489, 0.5515, 0.3503], ["O", "2i", 0.058, 0.1103, 0.8323], ["O", "2i", 0.1076, 0.0557, 0.3342], ["O", "2i", 0.2229, 0.277, 0], ["O", "2i", 0.2757, 0.2236, 0.5005], ["O", "2i", 0.2839, 0.7839, 0.9832], ["O", "2i", 0.3823, 0.8854, 0.6827], ["O", "2i", 0.3896, 0.4434, 0.1665], ["O", "2i", 0.4417, 0.3894, 0.6661]]}}, "notes_on_the_results": {"notes": ["Through their 12 O, Ba1 and Ba3 each share faces with 6 Ba, 6 Pb and 2 Bi, and corners with 12 Ba. Through its 12 O, Ba2 shares faces with 6 Ba, 4 Pb and 4 Bi, and corners with 12 Ba. Through its 6 O, Pb1 shares faces with 8 Ba, and corners with 4 Pb (Pb–O–Pb 160 to 163°) and 2 Bi. Through its 6 O, Pb2 shares faces with 8 Ba, and corners with 6 Pb (Pb–O–Pb 160 to 168°). Through its 6 O, Pb3 shares faces with 8 Ba, and corners with 1 Pb (Pb–O–Pb 168°) and 5 Bi. Through its 6 O, Bi shares faces with 8 Ba, and corners with 6 Pb.", "No moments survive from a start with parallel spins.", "By the formula's charges, its Bi has a partly filled s shell, so in the real crystal those ions may split into two valences and open a gap. In our tests BaBiO₃, SrBiO₃ and BiO₂ were metals with one Bi site, but had gaps in lower forms with two."]}, "run_times": {"relaxation_and_ground_state": ["The learned potential PET-MAD, first guess at the structure, which DFT may not use (30 atoms): 11 s on 4 vCPUs (Intel Xeon).", "r²SCAN single point, 4 runs (30 atoms): from 33 s (24 k-points, spin-polarised) to 4.9 min (210 k-points) on 4 vCPUs, summing to 6.7 min.", "r²SCAN relaxation (30 atoms, 100 k-points, 7 steps): 39 s on 16 vCPUs (AMD EPYC).", "r²SCAN single point with band energies (30 atoms, 120 k-points, bands at 248 k-points): 46 s on 16 vCPUs (AMD EPYC).", "r²SCAN single point with density of states (30 atoms, 50 k-points, 400-point k-mesh for the density of states): 46 s on 16 vCPUs (AMD EPYC).", "r²SCAN+SOC single point with density of states (30 atoms, 50 k-points, 400-point k-mesh for the density of states): 3.8 min on 16 vCPUs (AMD EPYC).", "Together these used 2.1 vCPU-hours."]}}